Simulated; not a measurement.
{"formula": "CoAl2Cr3S8", "space_group": "R3m", "property": "effective masses", "method": {"name": "r²SCAN without spin–orbit coupling or phonons, as the bare bands' conductivity masses, averaged over each edge's carriers at 300 K", "program": "The DFT code and BoltzTraP2 26.3.1", "known_error": "We have no test on magnets or on bands as narrow as its holes', whose masses depend strongly on the functional, and whose real carriers often hop as small polarons."}, "notes": ["A carrier's mass is the harmonic mean over directions.", "The distance to the next band is the least at one k-point, among the states within 0.1 eV of the edge.", "The moments are held in their order, which a real crystal may have lost at 300 K. Another order, even of nearly the same energy, can halve or double a heavy mass.", "The remaining notes are on the crystal's structure and ground state.", "r²SCAN's large moments can open a gap in a chalcogenide or pnictide of Fe, Co or Ni that is really a metal, as FeSe is, though a real gap may also be over twice as wide.", "r²SCAN can choose the wrong magnetic order, or give one to a crystal that really has none."], "caution": "Some of these results are doubtful; see the notes after them.", "structure": {"cell": {"a": 7.009, "c": 17.327}, "sites": [["Co", "3a", 0, 0, 0], ["Al", "3a", 0, 0, 0.2532], ["Al", "3a", 0, 0, 0.6356], ["Cr", "9b", 0.1706, 0.8294, 0.4605], ["S", "3a", 0, 0, 0.3851], ["S", "3a", 0, 0, 0.8689], ["S", "9b", 0.1586, 0.8414, 0.7156], ["S", "9b", 0.1777, 0.8223, 0.2107]], "relaxed_in": "r²SCAN", "starting_structure": "a calculated one, made by putting other elements into a structure from the Materials Project or the Crystallography Open Database and relaxing it with the learned potential PET-OMat"}, "values": {"electron_mass_mₑ": 1.6, "electron_masses_by_direction_mₑ": {"in the ab plane": 1.1, "along c": 9.6}, "electron_density_of_states_mass_mₑ": 5.1, "effective_density_of_conduction_states_at_300_K_per_cm3": 2.9e+20, "distance_to_the_next_conduction_band_of_its_spin_eV": 0.0, "hole_mass_mₑ": 7.9, "hole_masses_by_direction_mₑ": {"in the ab plane": 5.8, "along c": 28}, "hole_density_of_states_mass_mₑ": 10, "effective_density_of_valence_states_at_300_K_per_cm3": 7.9e+20, "distance_to_the_next_valence_band_of_its_spin_eV": 0.39}, "ground_state": {"method": "r²SCAN", "program": "dft", "energy_above_hull_meV_per_atom": 0, "magnetic_order": "antiferromagnetic"}, "notes_on_the_results": {"notes": ["The gap of these bands, 0.69 eV, is well under HSE06's, 1.39, but HSE06 can overstate the gaps of such compounds, so either may be the nearer.", "The magnetic cell is twice as large as the crystal's primitive cell. That folds the bands, so the next band can be the same one, brought from another wavevector."]}, "run_times": {"this_property": ["r²SCAN single point with band energies, 6 runs (28 atoms, 108 k-points, spin-polarised): from 16 s (bands at 1 k-point) to 4.3 min (bands at 320 k-points) on 16 vCPUs (AMD EPYC), summing to 12 min.", "BoltzTraP2, band interpolation and Boltzmann transport (28 atoms, 16 bands, 354 irreducible k-points): 7 s on 4 vCPUs (AMD EPYC).", "Together these used 3.2 vCPU-hours."]}}